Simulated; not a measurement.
{"formula": "Mg2HfTa3N6", "space_group": "C2/m", "property": "Bader charges", "method": {"name": "r²SCAN, with Bader's analysis of the density", "program": "our DFT code", "known_error": "In our tests on over 100 crystals, our DFT code's and VASP's mean charges of an element differed by 0.01 e in the median, and by about 0.3 e at most, in perchlorates, where our DFT code's match a calculation with all the electrons."}, "notes": ["A Bader charge is not an oxidation state: in a salt it's usually smaller, and in an alloy it also counts how the atoms share the space.", "Our own script averages the atoms' charges, and gives any maximum of the density on a bond between two like atoms of a non-metal or metalloid to those atoms.", "Electrons between the atoms, as in an electride, count as an atom's unless the density has a maximum there.", "The values leave out spin–orbit coupling."], "structure": {"cell": {"a": 5.312, "b": 9.213, "c": 5.467, "beta": 108.57}, "sites": [["Mg", "4g", 0, 0.3346, 0], ["Hf", "2a", 0, 0, 0], ["Ta", "2d", 0, 0.5, 0.5], ["Ta", "4h", 0, 0.1812, 0.5], ["N", "4i", 0.2486, 0, 0.7371], ["N", "8j", 0.2494, 0.1684, 0.2431]], "relaxed_in": "r²SCAN", "starting_structure": "a calculated one from the Alexandria database"}, "values": {"mean_charges_e": {"Mg": 1.73, "Hf": 2.23, "Ta": 2.04, "N": -1.97}, "mean_basin_volumes_Å3": {"Mg": 4.5, "Hf": 10.4, "Ta": 10.9, "N": 12.4}}, "ground_state": {"method": "r²SCAN", "program": "our DFT code", "energy_above_hull_meV_per_atom": 110, "magnetic_order": "none"}, "run_times": {"this_property": ["Our DFT code, r²SCAN single point with Bader charges (12 atoms, 800 k-points): 24 s on 16 vCPUs (Intel Xeon)."]}}